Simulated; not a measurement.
{"formula": "Al2SiO5", "space_group": "Pnnm", "property": "point defect", "of": {"defect": "Mn on Al's site", "site": ["Al", "4e", 0, 0, 0.2418]}, "method": {"name": "HSE06 supercell at one k-point, with the atoms held where r²SCAN left them after a search in PBEsol, and corrected for its size", "program": "VASP 6.6.1, with our DFT code for the band gap and the permittivities, and pydefect 0.10.1 for the correction", "known_error": "Twelve levels of V to Ni in five semiconductors, none an oxide or halide, lay 0.2 eV too near the valence band on average and up to 0.75."}, "notes": ["VASP then ran HSE06 on five of the defect's structures and on the perfect cell, with the atoms held. Those are the states that were stable in r²SCAN or might become so, with any other spin that lay lowest in PBEsol but that neither of the two could hold, and the hybrid hasn't tested any other charge. The valence-band top is the perfect cell's highest level, moved by r²SCAN's step from its k-point to the true top, and the gap of 6.8 eV is HSE06's by our DFT code.", "Where Mn has a partly filled d or f shell, its levels are less sure, since its structures and spins come from semilocal functionals, and a hybrid too can misplace such a shell.", "Only the nearest neighbours are listed, so longer bonds may be left out.", "The remaining notes are on the crystal's structure and ground state.", "The gap in r²SCAN is typically 20 to 30% too narrow, by our tests."], "caution": "Some of these results are doubtful; see the notes after them.", "structure": {"cell": {"a": 7.791, "b": 7.897, "c": 5.558}, "sites": [["Al", "4e", 0, 0, 0.2418], ["Al", "4g", 0.1297, 0.3612, 0], ["Si", "4g", 0.2462, 0.7484, 0], ["O", "4g", 0.0773, 0.1371, 0], ["O", "4g", 0.1029, 0.5999, 0], ["O", "4g", 0.4247, 0.6376, 0], ["O", "8h", 0.2298, 0.8666, 0.2396]], "relaxed_in": "r²SCAN", "starting_structure": "a measured one from the Crystallography Open Database"}, "values": {"host_band_gap_eV": 6.83, "stable_charges": [1, 0, -1], "further_charges_may_be_stable": true, "transition_levels": [{"charges": "+1/0", "above_valence_band_eV": 1.4, "below_conduction_band_eV": 5.43}, {"charges": "0/-1", "above_valence_band_eV": 4.07, "below_conduction_band_eV": 2.75}]}, "ground_state": {"method": "r²SCAN", "program": "our DFT code", "energy_above_hull_meV_per_atom": 0, "magnetic_order": "none"}, "notes_on_the_results": {"notes": ["Charges from +4 to −2 were calculated, in a supercell of 64 atoms whose images lie 9.6 Å apart. There, at one mean-value k-point, away from Γ, VASP relaxed 40 defect structures with PBEsol, and then, with r²SCAN, the best at each charge that the defect held. A relaxation stops, often at its first step in the second functional, once it is predicted to gain under 4 meV more in the first or 8 meV in the second, and that gain is counted. One that runs out of steps may have up to 50 meV left. The size correction (after Kumagai and Oba) uses a static permittivity of 5.4 to 8.6 by axis. Of two sites it is on the one that is lowest at a charge of +4, by 0.07 eV in PBEsol. Its other charges were started only there, and on another site its levels may differ.", "As the Fermi level rises through the gap, the defect's charge goes from +1 to 0, then −1. (+1/0) lies 1.40 eV above the valence-band top and 5.43 eV below the conduction-band bottom. (0/−1) lies 4.07 eV above the valence-band top and 2.75 eV below the conduction-band bottom.", "Counting from the valence-band top, the study from r²SCAN's energies, in the same gap, has (+1/0) at 2.09 eV; (0/−1) at 4.46 eV.", "At a charge of +1, with three unpaired electrons and 95% of the atoms' spin on one Mn, it has 6 O at 1.82 to 2.03 Å, where Al had 6 O at 1.83 to 2.08 Å. At a charge of 0, with four unpaired electrons and 97% of the atoms' spin on one Mn, it has 6 O at 1.88 to 2.21 Å, where Al had 6 O at 1.83 to 2.08 Å. At a charge of −1, with five unpaired electrons and 96% of the atoms' spin on one Mn, it has 6 O at 2.04 to 2.23 Å, where Al had 6 O at 1.83 to 2.08 Å.", "At a charge of +2 the run of a structure that isn't among the stable ones in r²SCAN didn't finish soundly, and is left out.", "These further numbers aren't settled. A state at a charge of +4 isn't counted, since a carrier is held only weakly or loosely, and a distortion that wasn't calculated might trap it. If it is counted, then by HSE06's own states, at +4, +1, 0 and −1, the uncounted state at a charge of +4 misses being stable by 1.41 eV. The energy of so spread a hole depends on the cell. At its one k-point, the perfect crystal's highest filled level lies 0.12 eV below the valence-band top, and the hole gains up to 0.19 eV by exchange with itself.", "HSE06 often makes so wide a gap too narrow, by a few tenths of an eV or, in the widest, by over 2 eV, so levels may lie further from one edge or both than is given, and one just inside the true gap may be missed.", "Another form of this crystal is 2 meV per atom lower, so this one may be unstable to a distortion that this supercell can't hold."]}, "run_times": {"this_property": ["Our DFT code, r²SCAN single point (32 atoms, 24 k-points): 11 s on 4 vCPUs (AMD EPYC).", "Our DFT code, HSE06 single point (32 atoms, 16 k-points): 43 s on 16 vCPUs (AMD EPYC).", "Our DFT code, r²SCAN single point with band energies (32 atoms, 54 k-points, bands at 4 k-points): 16 s on 4 vCPUs (AMD EPYC).", "Our DFT code, r²SCAN DFPT Γ-point phonons, permittivity and Born charges with their ground state (32 atoms, 24 k-points, further k-points of its own for the field's response): 50 s on 16 vCPUs (AMD EPYC).", "pydefect, finite-size charge corrections, 43 runs: 1 to 3 s each on 4 vCPUs, summing to 95 s.", "Its runs, timed or not, include those on the perfect crystal, and the semilocal search for the defect's structures."]}}